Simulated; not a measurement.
{"formula": "Cs2K2IrO4", "space_group": "C2/m", "property": "magnetic ground state among collinear orders", "method": {"name": "r²SCAN", "program": "dft", "known_error": "On insulators without a U in our tests, it told rightly whether a magnet has a net moment or is an antiferromagnet in 124 of 135, missed measured ordered moments by 0.4 μB on average, and gave an order to 9 of 22 that really have none. Its competing phases and elements may have used any of our builds. Put on one zero, their energies agreed within 0.13 meV per atom in nine of ten, but about one magnetic run in fifty ended in another state."}, "notes": ["The moments are spins alone, and a site's is that within a sphere whose radius is about 0.4 of its atom's shortest bond. That holds only a third to three quarters of a 4d or 5d ion's spin.", "The values with spin–orbit coupling rest on a further run, with no atom moved and the spins started along c. All the others leave it out.", "With spin–orbit coupling a gap in r²SCAN is usually too narrow, so it needn't be nearer the real one than the gap without.", "The magnetic orders were compared without spin–orbit coupling, which is strong on Ir, and can change which is lowest."], "caution": "Some of these results are doubtful; see the notes after them.", "values": {"magnetic_order": "antiferromagnetic", "kind_of_order_is_decided_in_this_method": true, "net_moment_μB_per_formula_unit": 0.0, "site_moments_μB": {"Ir": [1.16, -1.16], "O": [0.28, -0.28]}, "with_spin_orbit": {"sizes_of_spin_moments_μB": {"Ir": 1.11, "O": 0.27}}, "without_it_on_the_same_k_points": {"sizes_of_spin_moments_μB": {"Ir": 1.16, "O": 0.28}}, "list_of_orders": [{"order": "the ground state's order (spins opposed in all of the Ir–Ir pairs at 6.11 Å and all at 6.19 Å)", "energy_meV_per_magnetic_atom": -5.6}, {"order": "spins opposed in all of the Ir–Ir pairs at 6.11 Å and none at 6.19 Å", "energy_meV_per_magnetic_atom": -5.0}, {"order": "spins opposed in half of the Ir–Ir pairs at 6.11 Å and none at 6.19 Å", "energy_meV_per_magnetic_atom": -3.5}, {"order": "spins opposed in half of the Ir–Ir pairs at 6.11 Å and all at 6.19 Å", "energy_meV_per_magnetic_atom": -3.1}, {"order": "parallel spins", "energy_meV_per_magnetic_atom": 0}]}, "structure": {"cell": {"a": 10.322, "b": 6.541, "c": 6.186, "beta": 110.52}, "sites": [["Cs", "4i", 0.3869, 0, 0.1772], ["K", "4i", 0.2011, 0, 0.5862], ["Ir", "2a", 0, 0, 0], ["O", "8j", 0.1136, 0.2064, 0.1968]], "relaxed_in": "r²SCAN", "starting_structure": "a calculated one, made by putting other elements into a structure from the Materials Project or the Crystallography Open Database and relaxing it with the learned potential PET-OMat"}, "ground_state": {"method": "r²SCAN", "program": "dft", "energy_above_hull_meV_per_atom": 5}, "notes_on_the_results": {"notes": ["By their coarse meshes of k-points, the list's energies can be several meV off.", "Spins are opposed in all of the Ir–Ir pairs at 6.11 Å and in all at 6.19 Å. With its spins parallel, the net moment is 3.00 μB per formula unit, which counts the spin outside the spheres too.", "This is the lowest state found from seven collinear starts. The list's distances and energies, per Ir, are from rougher runs with fewer k-points, on the structure relaxed from parallel spins. With the full k-points, and relaxed only where that promised a gain, this state lies 5.6 meV per Ir below parallel spins. Relaxing this order promised next to no gain, so its structure is the one to which the parallel start relaxed. The list leaves out further states, from +0.3 up.", "Without a U, the gap in r²SCAN of a compound with moments on an open d shell can be several times too narrow."]}}